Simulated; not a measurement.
{"formula": "RbSb2(PO4)(SO4)2", "space_group": "P-1", "property": "surface energy and band edges", "of": {"face": "(0 1 1)", "termination": "Rb, with O at 0.77 Å beneath it as cut"}, "method": {"name": "r²SCAN on a slab, with HSE06 for the band edges that are marked so", "program": "dft", "known_error": "In our tests on ten faces, ionisation energies were on average 0.4 eV off in HSE06 and 0.8 in r²SCAN, and up to 1.1 and 1.7 too low (MgO), and seven faces' affinities 0.3 and 0.4 eV off on average, and up to 0.9 and 1.2; the surface energy is untested."}, "notes": ["The cut breaks 13.5 Rb–O (2.99 to 3.28 Å) and 2.7 Sb–O (2.51 Å) bonds per nm², for the two new faces together.", "The slab is bare and stoichiometric. A learned potential (PET-OMat) chose its cut and starting positions, from which r²SCAN relaxed it, with its middle held. A reconstruction may have been missed.", "The values leave out spin–orbit coupling.", "The remaining notes are on the crystal's structure and ground state.", "The gap in r²SCAN is typically 20 to 30% too narrow, by our tests."], "values": {"surface_energy_J_per_m2": 0.18, "ionisation_energy_eV": 6.02, "electron_affinity_eV": 1.31, "ionisation_energy_hse06_eV": 6.64, "electron_affinity_hse06_eV": 1.05, "gap_at_face_eV": 4.72, "tensile_surface_stress_averaged_over_directions_N_per_m": -0.2, "outer_atoms_move_out_from_slab_middle_A": {"Rb": -0.41}}, "structure": {"cell": {"a": 5.193, "b": 7.995, "c": 12.93, "alpha": 82.2, "beta": 87.72, "gamma": 86.86}, "sites": [["Rb", "2i", 0.2247, 0.3336, 0.1461], ["Sb", "2i", 0.2798, 0.2352, 0.4627], ["Sb", "2i", 0.3072, 0.1939, 0.8244], ["P", "2i", 0.2338, 0.5332, 0.6397], ["S", "2i", 0.2086, 0.8882, 0.3444], ["S", "2i", 0.2409, 0.7887, 0.0292], ["O", "2i", 0.0035, 0.6983, 0.0701], ["O", "2i", 0.0126, 0.3503, 0.3633], ["O", "2i", 0.0652, 0.1066, 0.6824], ["O", "2i", 0.2123, 0.4244, 0.7474], ["O", "2i", 0.2298, 0.83, 0.4573], ["O", "2i", 0.2439, 0.954, 0.0646], ["O", "2i", 0.2493, 0.435, 0.5469], ["O", "2i", 0.266, 0.788, 0.9172], ["O", "2i", 0.3191, 0.0556, 0.317], ["O", "2i", 0.3577, 0.7637, 0.2849], ["O", "2i", 0.4685, 0.6783, 0.0795], ["O", "2i", 0.4745, 0.637, 0.6409]], "relaxed_in": "r²SCAN", "starting_structure": "a calculated one from the Materials Project", "slab": {"atoms": 108, "thickness_A": 21.5, "surface_cell": {"a": 5.19, "b": 14.25, "gamma": 90.3}}}, "ground_state": {"method": "r²SCAN", "program": "dft", "energy_above_hull_meV_per_atom": 0, "magnetic_order": "none"}, "run_times": {"this_property": ["The learned potential PET-OMat, first guess at the structure, which DFT may not use (36 atoms): 20 s on 4 vCPUs (AMD EPYC).", "The learned potential PET-OMat, screening and relaxations of candidate slabs, 4 runs: from 2.8 min (at most 128 atoms, 1 face) to 26 min (at most 128 atoms, 13 faces) on 16 vCPUs, summing to 39 min.", "r²SCAN relaxation in a fixed cell, 6 runs (cell with vacuum): from 53 s (36 atoms, 12 k-points, 10 steps) to 3.3 min (108 atoms, 8 k-points, 9 steps) on 16 vCPUs (Intel Xeon), summing to 12 min.", "r²SCAN single point, 12 runs: from 14 s (36 atoms, 32 k-points) to 85 s (108 atoms, 8 k-points, cell with vacuum) on 16 vCPUs (Intel Xeon), summing to 6.9 min.", "r²SCAN single point with band energies, 4 runs: from 11 s (36 atoms, 18 k-points, bands at 1 k-point) to 3.9 min (108 atoms, 8 k-points, bands at 22 k-points, cell with vacuum) on 16 vCPUs (Intel Xeon), summing to 8.4 min.", "r²SCAN single point with band energies (36 atoms, 12 k-points, bands at 1 k-point): 20 s on 4 vCPUs (Intel Xeon).", "HSE06 single point with band energies (36 atoms, 12 k-points, bands at 4 k-points): 70 s on 16 vCPUs (Intel Xeon).", "HSE06 single point, 3 runs (cell with vacuum): from 73 s (36 atoms, 6 k-points) to 2.5 min (72 atoms, 3 k-points) on 16 vCPUs (Intel Xeon), summing to 5.2 min.", "Together these used 19 vCPU-hours.", "These runs were for 3 cuts of its faces together."]}}